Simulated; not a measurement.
{"formula": "MgV2O4", "space_group": "P-1", "property": "magnetic ordering temperature, exchange couplings and magnons", "method": {"name": "r²SCAN linear response, with a classical Monte Carlo", "program": "The DFT code and UppASD 6.0.2"}, "notes": ["These values belong to the calculated collinear order, which may well not be the real one, and another order would have others.", "The spins are turned slightly, with all the electrons free to relax, and the energy is mapped on E = −Σ J e·e over pairs of unit vectors, so a positive J favours parallel spins.", "The magnons are from linear spin-wave theory without anisotropy.", "The response leaves out the U with which the crystal was relaxed.", "The Curie–Weiss temperature is much rougher than an ordering temperature, and can have the wrong sign where couplings compete.", "A coupling's neighbours are the number of such pairs that an atom of its first site has, on average.", "With the same couplings, quantum spins S would have mean-field and Curie–Weiss temperatures (S + 1)/S times as large as these classical ones.", "The remaining notes are on the crystal's structure and ground state.", "In our tests on oxides, the gap in r²SCAN with a U missed measured ones by 0.5 eV on average, and was about as often too wide as too narrow.", "r²SCAN+U can choose the wrong magnetic order, or give one to a crystal that really has none.", "With a U, an order of the d orbitals can distort a crystal far more than it really does."], "caution": "Some of these results are doubtful; see the notes after them.", "structure": {"cell": {"a": 2.959, "b": 5.135, "c": 5.189, "alpha": 103.39, "beta": 105.72, "gamma": 90.68}, "sites": [["Mg", "1a", 0, 0, 0], ["V", "2i", 0.2359, 0.7339, 0.4615], ["O", "2i", 0.142, 0.3515, 0.2966], ["O", "2i", 0.3748, 0.1062, 0.7409]], "relaxed_in": "r²SCAN+U (U = 1 eV on V)", "starting_structure": "a calculated one from the Materials Project"}, "values": {"neel_temperature_K": 144, "mean_field_temperature_K": 407, "curie_weiss_temperature_K": -238, "model_keeps_the_order": true, "magnon_bandwidth_meV": 136, "fastest_magnon_speed_km_per_s": 40, "slowest_magnon_speed_km_per_s": 3.0, "mean_spins_with_what_they_induce_μB": {"V": 1.86}, "chief_couplings": [{"pair": "V–V", "distance_Å": 2.93, "neighbours": 1, "spins": "parallel", "J_meV": 16.9}, {"pair": "V–V", "distance_Å": 2.93, "neighbours": 1, "spins": "opposed", "J_meV": -9.7}, {"pair": "V–V", "distance_Å": 2.96, "neighbours": 2, "spins": "opposed", "J_meV": -36.1}, {"pair": "V–V", "distance_Å": 3.02, "neighbours": 1, "spins": "parallel", "J_meV": 5.5}, {"pair": "V–V", "distance_Å": 3.08, "neighbours": 1, "spins": "opposed", "J_meV": 0.06}, {"pair": "V–V", "distance_Å": 5.13, "neighbours": 2, "spins": "opposed", "J_meV": -1.0}, {"pair": "V–V", "distance_Å": 5.13, "neighbours": 1, "spins": "opposed", "J_meV": 0.8}, {"pair": "V–V", "distance_Å": 5.91, "neighbours": 2, "spins": "parallel", "J_meV": 0.7}, {"pair": "V–V", "distance_Å": 5.91, "neighbours": 2, "spins": "parallel", "J_meV": -0.5}, {"pair": "V–V", "distance_Å": 5.91, "neighbours": 1, "spins": "parallel", "J_meV": 0.0}, {"pair": "V–V", "distance_Å": 5.96, "neighbours": 2, "spins": "parallel", "J_meV": -0.9}]}, "measured": ["Measured on MgV2O4 (spinel, Fd-3m): Curie-Weiss temperature -600 K.", "Measured on MgV2O4 (spinel, Fd-3m): Curie-Weiss temperature -750 K (approximate value).", "Measured on MgV2O4 (Fd-3m): Néel temperature 45 K.", "Measured on MgV2O4 (Fd-3m): Néel temperature 42 K (by neutron diffraction, on a single crystal)."], "ground_state": {"method": "r²SCAN+U", "program": "dft", "energy_above_hull_meV_per_atom": 57, "magnetic_order": "antiferromagnetic"}, "notes_on_the_results": {"notes": ["In this calculation it is an insulator.", "All of one atom's couplings add up to: V +105 meV. In such a sum each counts as positive where it favours this order. The model fades them out between 7 and 14 Å, and each sum is of the faded ones, though the chief couplings are given whole. In the model, parallel spins lie 83 meV per spin above this order, with the structure held.", "In the model this order is stable against every small turn, so no spiral, canting or other order lies lower.", "In one direction its order has next to no stiffness, since its layers or chains are hardly coupled or since couplings cancel, and a lone layer or chain of such spins never quite orders. So the Monte Carlo's figure is only an estimate: the temperature at which the order spreads across the finite sample that was simulated, or across one of its layers. Whether and where the real crystal orders would depend on its anisotropy and on quantum fluctuations, which are left out.", "The response is on a k-mesh of 210 points, with a smearing of 0.05 eV.", "The remaining notes are on the crystal's structure and ground state.", "The crystal's relaxation began in space group C2/m with 7 atoms in the primitive cell, and didn't keep that symmetry.", "The crystal lies 57 meV per atom above another structure of this formula, one from the Materials Project in space group I4_1/a."]}, "run_times": {"this_property": ["r²SCAN single point (14 atoms, 120 k-points, spin-polarised, light settings): 15 s on 16 vCPUs (AMD EPYC).", "r²SCAN single point with exchange couplings (14 atoms, 210 k-points, spin-polarised): 4.3 min on 16 vCPUs (Intel Xeon).", "UppASD, classical Heisenberg Monte Carlo temperature scan with the model's ground state and spin waves (4 spins and 626 couplings per cell, supercells of some thousands of spins): 3.2 min on 2 vCPUs (AMD EPYC).", "Together these used 79 vCPU-minutes."]}}